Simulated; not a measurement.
{"formula": "GdRuGe", "space_group": "Pnma", "property": "electric field gradients and quadrupole couplings", "method": {"name": "r²SCAN", "program": "dft", "known_error": "In our tests on 74 crystals, none a known magnet or with a U, 83 quadrupole couplings lay typically 10% from the measured ones, but small ones can be far off, and in four salts with nearly degenerate d orbitals Fe's Mössbauer splittings were mostly 1.6 to 3 times too large."}, "notes": ["The gradients are for atoms at rest. Vzz is the tensor's principal value of largest size. A coupling is the size of eQVzz/h, for the isotope's tabulated quadrupole moment Q (Stone, IAEA, INDC(NDS)-0833, 2021).", "Spin–orbit coupling is left out, which can move the gradients at and beside Gd. In our tests it moved some heavy elements' by next to nothing, and Bi's in Bi₂Se₃ by over half.", "The gradient at Gd is less sure than the known error says: in our tests on three metals, Gd's was 0.4 to 1.6 times the measured one.", "The gradients are those of the magnetic state, whose order, uneven filling of the orbitals or slight distortion can give a site a gradient or an asymmetry that the structure's symmetry forbids. Where it makes a site's atoms differ, the largest is given. An NQR line leaves out the hyperfine field of that order, which would split it.", "The remaining notes are on the crystal's structure and ground state.", "A real form can lie above another if it is made at high pressure or temperature. DFT can also misrank two forms, as r²SCAN puts rutile above anatase, and hcp Co above bcc.", "r²SCAN can choose the wrong magnetic order in a metal."], "caution": "Some of these results are doubtful; see the notes after them.", "values": {"sites": {"Gd": {"Vzz_1e21_V_per_m2": 6.85, "asymmetry": 0.54, "Vzz_axis": "towards a neighbouring Ge", "isotope": "155Gd", "quadrupole_coupling_size_MHz": 210, "highest_NQR_line_MHz": 110}, "Ru": {"Vzz_1e21_V_per_m2": 6.72, "asymmetry": 0.25, "isotope": "101Ru", "quadrupole_coupling_size_MHz": 74.8, "highest_NQR_line_MHz": 22.1}, "Ge": {"Vzz_1e21_V_per_m2": 5.52, "asymmetry": 0.39, "isotope": "73Ge", "quadrupole_coupling_size_MHz": 26.1, "highest_NQR_line_MHz": 4.3}}}, "structure": {"cell": {"a": 7.124, "b": 4.458, "c": 7.155}, "sites": [["Gd", "4c", 0.02, 0.25, 0.1893], ["Ru", "4c", 0.3488, 0.25, 0.9355], ["Ge", "4c", 0.198, 0.25, 0.6072]], "relaxed_in": "r²SCAN", "starting_structure": "a calculated one from the Materials Project"}, "ground_state": {"method": "r²SCAN", "program": "dft", "energy_above_hull_meV_per_atom": 18, "magnetic_order": "ferromagnetic"}, "notes_on_the_results": {"notes": ["At Ru and Ge, a coarser mesh of k-points may change the gradient by up to a quarter, or by 0.04 × 10²¹ V/m² where it is small.", "The remaining notes are on the crystal's structure and ground state.", "The crystal lies 18 meV per atom above another structure of this formula, one built by analogy with a form of SmRuGe, in space group P4/nmm."]}, "run_times": {"this_property": ["r²SCAN single point with electric field gradients, 2 runs (12 atoms, spin-polarised): 54 s (400 k-points) and 1.9 min (882 k-points) on 16 vCPUs (AMD EPYC)."]}}